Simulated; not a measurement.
{"formula": "ZrNiAuIn", "space_group": "F-43m", "property": "relaxed structure and formation energy", "method": {"name": "r²SCAN", "program": "our DFT code", "known_error": "On alloys and other crystals with few anions or none in our tests, it missed measured formation enthalpies by 0.05 eV per atom and volumes by 1.5% on average. Its competing phases and elements may have used any of our builds. Put on one zero, their energies agreed within 0.13 meV per atom in nine of ten, but about one magnetic run in fifty ended in another state."}, "notes": ["A learned potential took the relaxation's first steps, and DFT finished it. No distortion of lower symmetry was looked for, except any that an order of spins or orbitals brings, so the crystal may be unstable against one.", "The values with spin–orbit coupling rest on a further run, with no atom moved. All the others leave it out. In our tests on six compounds, our DFT code and VASP differed by 0.01 eV per atom on average in the coupling's effect on the formation energy.", "The hull is built from a list of measured and predicted phases of these elements, in the same method. Most of those were relaxed by a learned potential and then loosely by DFT, which in a few left the potential's cell as it was.", "In our tests the cohesive energies of 22 transition metals missed by 0.4 eV per atom on average, and a compound carries its elements' errors in proportion.", "The states at the Fermi level are averaged over about 0.1 eV.", "Our list of phases has no other structure of this formula, so none was compared."], "structure": {"cell": {"a": 6.545}, "sites": [["Zr", "4a", 0, 0, 0], ["Ni", "4c", 0.25, 0.25, 0.25], ["Au", "4d", 0.75, 0.75, 0.75], ["In", "4b", 0.5, 0.5, 0.5]], "relaxed_in": "r²SCAN", "before_relaxation": {"source": "a calculated one from the Alexandria database", "space_group": "F-43m", "cell": {"a": 6.608}, "sites": [["Zr", "4a", 0, 0, 0], ["Ni", "4c", 0.25, 0.25, 0.25], ["Au", "4d", 0.75, 0.75, 0.75], ["In", "4b", 0.5, 0.5, 0.5]]}}, "values": {"formation_energy_eV_per_atom": -0.419, "energy_above_hull_meV_per_atom": 102, "cohesive_energy_eV_per_atom": 4.46, "band_gap_eV": 0.0, "states_at_fermi_level_per_eV_per_atom": 0.48, "unenhanced_sommerfeld_coefficient_mJ_per_K2_per_mol_of_atoms": 1.13, "density_g_per_cm3": 10.94, "volume_Å3_per_atom": 17.52, "magnetic_order": "none", "formation_energy_with_spin_orbit_eV_per_atom": -0.437, "band_gap_with_spin_orbit_eV": 0.0, "states_at_fermi_level_with_spin_orbit_per_eV_per_atom": 0.49, "dimensions_of_bonding": 3, "is_polar": false, "nearest_neighbours_Å": {"Ni–In": 2.83, "Zr–Au": 2.83, "Zr–Ni": 2.83}, "neighbours": {"Zr": "4 Ni at 2.83 Å, 4 Au at 2.83 Å and 6 In at 3.27 Å", "Ni": "4 In at 2.83 Å, 4 Zr at 2.83 Å and 6 Au at 3.27 Å", "Au": "4 Zr at 2.83 Å, 4 In at 2.83 Å and 6 Ni at 3.27 Å", "In": "4 Ni at 2.83 Å, 4 Au at 2.83 Å and 6 Zr at 3.27 Å"}, "lowest_mixture_of_other_formulas": [{"formula": "ZrAuIn", "space_group": "F-43m", "share_of_atoms": 0.562, "formation_energy_eV_per_atom": -0.617, "structure_is_from": "the Materials Project"}, {"formula": "ZrNi4Au", "space_group": "F-43m", "share_of_atoms": 0.25, "formation_energy_eV_per_atom": -0.429, "structure_is_from": "Alexandria"}, {"formula": "ZrNi4In", "space_group": "F-43m", "share_of_atoms": 0.125, "formation_energy_eV_per_atom": -0.382, "structure_is_from": "the Materials Project"}, {"formula": "AuIn2", "space_group": "Fm-3m", "share_of_atoms": 0.062, "formation_energy_eV_per_atom": -0.312, "structure_is_from": "the Materials Project"}], "energy_above_that_mixture_meV_per_atom": 102}, "notes_on_the_results": {"notes": ["The formation energy is relative to ω-Zr (lower in r²SCAN than its usual form), ferromagnetic fcc Ni, fcc Au and tetragonal In.", "No lower state came from starting with parallel or opposed spins."]}, "run_times": {"relaxation_and_ground_state": ["The learned potential PET-OMat, first guess at the structure, which DFT may not use (4 atoms): 7 s on 4 vCPUs (Intel Xeon).", "Our DFT code, r²SCAN single point, 8 runs: from 4 s (4 atoms, 8×8×8 k-mesh, light settings) to 22 s (8 atoms, 256 k-points, spin-polarised, light settings) on 4 vCPUs (AMD EPYC), summing to 74 s.", "Our DFT code, r²SCAN relaxation, 2 runs (4 atoms, 4 steps): 9 s (8×8×8 k-mesh) and 22 s (15×15×15 k-mesh) on 4 vCPUs (AMD EPYC).", "Our DFT code, r²SCAN single point with band energies (4 atoms, 9×9×9 k-mesh, bands at 108 k-points): 7 s on 4 vCPUs (AMD EPYC).", "Our DFT code, r²SCAN single point with density of states (4 atoms, 2,000 k-points): 13 s on 4 vCPUs (AMD EPYC).", "Our DFT code, r²SCAN+SOC single point with density of states (4 atoms, 2,000 k-points): 11 s on 16 vCPUs (AMD EPYC).", "Together these used 12 vCPU-minutes."]}}